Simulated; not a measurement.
{"formula": "Mg2Pd5Sb", "space_group": "Pbam", "property": "electric field gradients and quadrupole couplings", "method": {"name": "r²SCAN", "program": "our DFT code", "known_error": "In our tests on 74 crystals, 83 quadrupole couplings of various elements lay typically 10% from the measured ones, and within 25% four times in five, though small ones can be far off."}, "notes": ["The gradients are for atoms at rest. Vzz is the tensor's principal value of largest size. A coupling is the size of eQVzz/h, for the isotope's tabulated quadrupole moment Q (Stone, IAEA, INDC(NDS)-0833, 2021). A site's number counts its element's sites in the structure's order.", "Spin–orbit coupling is left out, which can move the gradients at and beside Sb. In our tests it moved some heavy elements' by next to nothing, and Bi's in Bi₂Se₃ by over half."], "caution": "Some of these results are doubtful; see the notes after them.", "structure": {"cell": {"a": 5.555, "b": 10.901, "c": 4.213}, "sites": [["Mg", "4g", 0.1757, 0.1433, 0], ["Pd", "2b", 0, 0, 0.5], ["Pd", "4g", 0.1982, 0.3891, 0], ["Pd", "4h", 0.0694, 0.7442, 0.5], ["Sb", "2d", 0, 0.5, 0.5]], "relaxed_in": "r²SCAN", "starting_structure": "a calculated one from the Alexandria database"}, "values": {"sites": {"Mg": {"Vzz_1e21_V_per_m2": 0.48, "asymmetry": 0.87, "isotope": "25Mg", "quadrupole_coupling_size_MHz": 2.33, "highest_NQR_line_MHz": 0.628}, "Pd1": {"Vzz_1e21_V_per_m2": -5.06, "asymmetry": 0.94, "isotope": "105Pd", "quadrupole_coupling_size_MHz": 80.7, "highest_NQR_line_MHz": 21.5}, "Pd2": {"Vzz_1e21_V_per_m2": -2.93, "asymmetry": 0.93, "isotope": "105Pd", "quadrupole_coupling_size_MHz": 46.7, "highest_NQR_line_MHz": 12.5}, "Pd3": {"Vzz_1e21_V_per_m2": -3.48, "asymmetry": 0.07, "isotope": "105Pd", "quadrupole_coupling_size_MHz": 55.6, "highest_NQR_line_MHz": 16.7}, "Sb": {"Vzz_1e21_V_per_m2": 5.33, "asymmetry": 0.02, "Vzz_axis": "towards a neighbouring Pd", "isotope": "121Sb", "quadrupole_coupling_size_MHz": 70.0, "highest_NQR_line_MHz": 21.0}}}, "ground_state": {"method": "r²SCAN", "program": "our DFT code", "energy_above_hull_meV_per_atom": 0, "magnetic_order": "none"}, "notes_on_the_results": {"notes": ["At Sb, a coarser mesh of k-points changes the gradient by 9%.", "Among the atoms of Sb, Vzz lies along 2 different directions.", "By Löwdin's projections, Sb's p orbital along the axis of Vzz holds 1.20 electrons, and the two across it 1.22 each on average. These counts move charge from anions to cations, so they compare only between sites with like neighbours, and to about 0.03 electron. In our tests an imbalance of under 0.2 electron followed the gradient poorly.", "The gradient at Pd1, Pd2 and Pd3 is what is left of large parts that cancel. In our repeats of gradients over 0.3 × 10²¹ V/m² that passed our other checks, our DFT code's and VASP's sizes differed by over a quarter at 3 of 36 sites of Pd and 12 of 55 of Pt.", "At Mg, Pd1, Pd2 and Pd3, a coarser mesh of k-points may change the gradient by up to a quarter, or by 0.04 × 10²¹ V/m² where it is small.", "Where the asymmetry is near 1, Vzz's sign and axis say little."]}, "run_times": {"this_property": ["Our DFT code, r²SCAN single point with electric field gradients, 2 runs (16 atoms): 20 s (378 k-points) and 37 s (704 k-points) on 16 vCPUs (Intel Xeon).", "Our DFT code, r²SCAN single point (16 atoms, 378 k-points): 36 s on 16 vCPUs (Intel Xeon).", "Together these used 25 vCPU-minutes."]}}